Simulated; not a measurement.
{"formula": "Sr2Pb2DyCu3O8", "space_group": "P4/mmm", "property": "magnetic ordering temperature, exchange couplings and magnons", "method": {"name": "r²SCAN linear response, with a classical Monte Carlo", "program": "Our DFT code and UppASD 6.0.2"}, "notes": ["The spins are turned slightly, with all the electrons free to relax, and the energy is mapped on E = −Σ J e·e over pairs of unit vectors, so a positive J favours parallel spins.", "The magnons are from linear spin-wave theory without anisotropy.", "The response leaves out the U with which the crystal was relaxed.", "The Curie–Weiss temperature is much rougher than an ordering temperature, and can have the wrong sign where couplings compete.", "A coupling's neighbours are the number of such pairs that an atom of its first site has, on average.", "With the same couplings, quantum spins S would have mean-field and Curie–Weiss temperatures (S + 1)/S times as large as these classical ones.", "An element's sites are numbered as they come in the structure.", "The values leave out spin–orbit coupling.", "The remaining notes are on the crystal's structure and ground state.", "Dy is calculated as trivalent, with its 4f electrons held in the core, so their moment and levels are left out. Its PAW file is pslibrary's, regenerated with an added f projector that was set by agreement with VASP.", "VASP's runs for spin–orbit coupling didn't start from the ground state's filling of the orbitals, and with a U they may have ended in others.", "In our tests on ten oxides and oxychlorides of divalent Cu, the gap in r²SCAN with a U missed measured ones by 0.4 eV on average, and was from 1.0 too narrow to 0.4 too wide.", "The ground state's values with spin–orbit coupling are our DFT code's without it, plus the changes that VASP finds in r²SCAN+U, since our DFT code can't add it with our PAW files that hold 4f electrons in the core.", "r²SCAN+U can choose the wrong magnetic order, or give one to a crystal that really has none.", "Where Cu is beyond divalent, the gap and the moments can be false: r²SCAN with a U gave both to LaCuO₃, whose films are paramagnetic metals (Wang et al., arXiv:2504.07369, 2025)."], "caution": "Some of these results are doubtful; see the notes after them.", "values": {"neel_temperature_without_4f_moments_K": 242, "mean_field_temperature_without_4f_moments_K": 411, "curie_weiss_temperature_without_4f_moments_K": -340, "model_keeps_the_order": true, "magnon_bandwidth_meV": 450, "fastest_magnon_speed_km_per_s": 140, "slowest_magnon_speed_km_per_s": 3.9, "mean_spins_with_what_they_induce_μB": {"Cu2": 0.64}, "chief_couplings": [{"pair": "Cu2–Cu2", "distance_Å": 3.29, "neighbours": 1, "spins": "opposed", "J_meV": -2.7}, {"pair": "Cu2–Cu2", "distance_Å": 3.81, "neighbours": 4, "spins": "opposed", "J_meV": -20.8}, {"pair": "Cu2–Cu2", "distance_Å": 5.03, "neighbours": 4, "spins": "parallel", "J_meV": 0.5}, {"pair": "Cu2–Cu2", "distance_Å": 5.38, "neighbours": 4, "spins": "parallel", "J_meV": 5.7}, {"pair": "Cu2–Cu2", "distance_Å": 7.61, "neighbours": 4, "spins": "parallel", "J_meV": -4.7}, {"pair": "Cu2–Cu2", "distance_Å": 8.51, "neighbours": 8, "spins": "opposed", "J_meV": -1.3}, {"pair": "Cu2–Cu2", "distance_Å": 10.76, "neighbours": 4, "spins": "parallel", "J_meV": 1.7}]}, "structure": {"cell": {"a": 3.806, "c": 15.803}, "sites": [["Sr", "2g", 0, 0, 0.2194], ["Pb", "2h", 0.5, 0.5, 0.3861], ["Dy", "1a", 0, 0, 0], ["Cu", "1b", 0, 0, 0.5], ["Cu", "2h", 0.5, 0.5, 0.1042], ["O", "2g", 0, 0, 0.3821], ["O", "2h", 0.5, 0.5, 0.2502], ["O", "4i", 0, 0.5, 0.0912]], "relaxed_in": "r²SCAN+U (U = 3 eV on Cu)", "starting_structure": "a calculated one from the Materials Project"}, "ground_state": {"method": "r²SCAN+U", "program": "our DFT code", "energy_above_hull_meV_per_atom": 13, "magnetic_order_without_4f_moments": "antiferromagnetic"}, "notes_on_the_results": {"notes": ["In this calculation it is an insulator. The 4f spins of Dy are left out, since those electrons are held in the core. So these results are for the other spins alone. In the real crystal the 4f spins couple to those, which can change the order, its temperature and its magnons, most where the other spins' own couplings are weak.", "All of one atom's couplings add up to: Cu2 +106 meV. In such a sum each counts as positive where it favours this order. The model fades them out between 7 and 14 Å, and each sum is of the faded ones, though the chief couplings are given whole. In the model, parallel spins lie 97 meV per spin above this order, with the structure held.", "In the model this order is stable against every small turn, so no spiral, canting or other order lies lower.", "In one direction its order has next to no stiffness, since its layers or chains are hardly coupled or since couplings cancel, and a lone layer or chain of such spins never quite orders. So the Monte Carlo's figure is only an estimate: the temperature at which the order spreads across the finite sample that was simulated, or across one of its layers. Whether and where the real crystal orders would depend on its anisotropy and on quantum fluctuations, which are left out.", "The response is on a k-mesh of 72 points, with a smearing of 0.05 eV.", "On Cu, r²SCAN's magnons are probably too high, as Sr₂CuO₂Cl₂'s are by nearly half."]}, "run_times": {"this_property": ["Our DFT code, r²SCAN single point (32 atoms, 32 k-points, spin-polarised, light settings): 56 s on 4 vCPUs (AMD EPYC).", "Our DFT code, r²SCAN single point with exchange couplings (32 atoms, 72 k-points, spin-polarised): 13 min on 16 vCPUs (Intel Xeon).", "UppASD, classical Heisenberg Monte Carlo temperature scan with the model's ground state and spin waves (4 spins and 180 couplings per cell, supercells of some thousands of spins): 3.0 min on 2 vCPUs (AMD EPYC).", "Together these used 3.5 vCPU-hours."]}}